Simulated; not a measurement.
{"material": "amorphous Mg₂P₂O₇ on Si", "family": "amorphous insulators on silicon, germanium and other cubic channels", "design": {"channel": "Si", "host": "P", "guest": "Mg", "share": 0.5, "nitrogen": 0}, "what": "one periodic stack of amorphous Mg₂P₂O₇ and Si(001), with two interfaces", "formula": "Mg24O100P24Si88", "method": "A stack is periodic, with two abrupt interfaces on Si(001), and has no native oxide, interlayer, hydrogen or fixed charge. The insulator has just enough extra anions to take the electrons of the faces' cut bonds. The insulator was melted and quenched between the faces by the learned potential PET-MAD, with every mass set to 25 u, under restraints that keep the channel whole, its back bonds free of anions, the anions apart and the film unpolarised. Then r²SCAN relaxed it for up to about eight steps at one k-point, with the channel's inner planes held, and lined up the two sides by the potentials at their atoms. The insulator's edges are medians over 6 cells of the glass alone, which PET-MAD quenched and r²SCAN relaxed. They are from PBE0 with 1/ε∞ of exact exchange, in one snapshot of PET-MAD's zero-point and 300 K vibrations. The channel's edges are HSE06's at r²SCAN's lattice, with the valence edge raised as spin–orbit coupling raises r²SCAN's. The code is our DFT code, but for the channel's lattice and spin–orbit shift and the glass's ε∞, which are VASP's.", "check_against_measurements": {"summary": "This method failed its check, against internal photoemission from one group on 12 channels and photoemission from seven groups on silicon. Between channels, a change in the insulator's conduction edge over the channel's valence edge was 0.68 eV off (root mean square), where 0.5 was allowed and predicting no change gives 0.70. A change of insulator was 0.69 eV off for electrons, against 0.64, and 0.87 for holes, against 0.92. Without silica, both were about twice as far off as predicting no change. Against internal photoemission, the conduction edges of insulators other than silica lay 0.5 eV too low on silicon, on average, and 0.5 eV too high on germanium. Barriers for holes were 0.7 eV too high on average, and Al₂O₃'s and HfO₂'s on silicon 0.9 to 2.3 eV too high. Nine of the alloy channels weren't compared, SiGe among them. The channel's gap, which the barrier for electrons subtracts, is unchecked, as are the density, the permittivity and the bonds.", "properties": {}}, "caveats": ["The potential feels no long-range field, and it sets where the ions near the interface end up, and so the interface's dipole. Melting eight pairs again in r²SCAN moved their mean barriers by up to 0.7 eV, and the standard errors leave that out.", "A stack has a gap if r²SCAN gives it over 0.3 eV at its one k-point. The others are averaged in, and the mean is unsound if they are the majority.", "By our own rule, a cell is partly crystallised if its cations' strongest Bragg peak is over half a perfect crystal's. Glassy ones have 0.15 to 0.4 of it, and some lie between.", "The hybrid's gaps of these glasses can miss those of real films by about 2 eV either way. Silica's is 9.9 eV against a measured 8.9 (Afanas'ev and Stesmans, 2000)."], "against_photoemission": "This very pair wasn't compared. In the check's MgO on Si, the insulator's conduction edge over the channel's valence edge is 0.80 eV below one group's measured value, and the barrier for holes is 0.31 eV above what follows from that group's gap of the insulator. This design may miss by another amount.", "this_stack": {"electron_barrier_ev": 3.09, "hole_barrier_ev": 4.682, "r2scan_gap_at_one_k_point_ev": 0.567}, "mean_of_all_stacks": {"electron_barrier_ev": null, "hole_barrier_ev": null, "percent_with_a_gap": 30.0}, "partly_crystallised": false, "strongest_bragg_peak_of_the_cations": 0.184, "mean_atom_of_the_channel_faces": {"bonds_to_insulator_anions": 2.125, "bonds_to_insulator_cations": 0.188, "bonds_along_the_face": 0.0, "share_with_under_four_bonds": 0.0}, "largest_force_left_ev_angstrom": 0.1, "quench_ps": 14.4, "structure_from_learned_potential": {"lattice_angstrom": [[10.88, 0.0, 0.0], [0.0, 10.88, 0.0], [0.0, 0.0, 34.176]], "sites_fractional": [["Si", 0.0268, 0.0326, 0.401], ["Si", 0.2532, 0.2414, 0.4025], ["Si", 0.0164, 0.5191, 0.4002], ["Si", 0.2292, 0.7221, 0.3998], ["Si", 0.5245, 0.0236, 0.398], ["Si", 0.7427, 0.2186, 0.405], ["Si", 0.4561, 0.469, 0.3981], ["Si", 0.7452, 0.7476, 0.4048], ["Si", 0.124, 0.3697, 0.3616], ["Si", 0.3781, 0.1274, 0.3582], ["Si", 0.1251, 0.8761, 0.3617], ["Si", 0.3693, 0.6212, 0.3574], ["Si", 0.6284, 0.372, 0.3648], ["Si", 0.8765, 0.1225, 0.359], ["Si", 0.6262, 0.8712, 0.3598], ["Si", 0.8722, 0.6281, 0.3607], ["Si", 0.9983, 0.2514, 0.3196], ["Si", 0.2516, 0.9984, 0.3199], ["Si", 0.9991, 0.752, 0.3203], ["Si", 0.244, 0.4951, 0.3187], ["Si", 0.5042, 0.2537, 0.3198], ["Si", 0.7508, 0.9965, 0.3193], ["Si", 0.4987, 0.7498, 0.3195], ["Si", 0.7484, 0.4988, 0.3214], ["Si", 0.125, 0.125, 0.2785], ["Si", 0.375, 0.375, 0.2785], ["Si", 0.125, 0.625, 0.2785], ["Si", 0.375, 0.875, 0.2785], ["Si", 0.625, 0.125, 0.2785], ["Si", 0.875, 0.375, 0.2785], ["Si", 0.625, 0.625, 0.2785], ["Si", 0.875, 0.875, 0.2785], ["Si", 0.0, 0.0, 0.2388], ["Si", 0.25, 0.25, 0.2388], ["Si", 0.0, 0.5, 0.2388], ["Si", 0.25, 0.75, 0.2388], ["Si", 0.5, 0.0, 0.2388], ["Si", 0.75, 0.25, 0.2388], ["Si", 0.5, 0.5, 0.2388], ["Si", 0.75, 0.75, 0.2388], ["Si", 0.125, 0.375, 0.199], ["Si", 0.375, 0.125, 0.199], ["Si", 0.125, 0.875, 0.199], ["Si", 0.375, 0.625, 0.199], ["Si", 0.625, 0.375, 0.199], ["Si", 0.875, 0.125, 0.199], ["Si", 0.625, 0.875, 0.199], ["Si", 0.875, 0.625, 0.199], ["Si", 0.0, 0.25, 0.1592], ["Si", 0.25, 0.0, 0.1592], ["Si", 0.0, 0.75, 0.1592], ["Si", 0.25, 0.5, 0.1592], ["Si", 0.5, 0.25, 0.1592], ["Si", 0.75, 0.0, 0.1592], ["Si", 0.5, 0.75, 0.1592], ["Si", 0.75, 0.5, 0.1592], ["Si", 0.125, 0.125, 0.1194], ["Si", 0.375, 0.375, 0.1194], ["Si", 0.125, 0.625, 0.1194], ["Si", 0.375, 0.875, 0.1194], ["Si", 0.625, 0.125, 0.1194], ["Si", 0.875, 0.375, 0.1194], ["Si", 0.625, 0.625, 0.1194], ["Si", 0.875, 0.875, 0.1194], ["Si", 0.0017, 0.996, 0.0805], ["Si", 0.2557, 0.2485, 0.0794], ["Si", 0.004, 0.4957, 0.0809], ["Si", 0.2497, 0.7512, 0.0782], ["Si", 0.502, 0.9958, 0.08], ["Si", 0.7516, 0.2505, 0.0799], ["Si", 0.4946, 0.5025, 0.0791], ["Si", 0.7536, 0.7474, 0.0808], ["Si", 0.1344, 0.3796, 0.041], ["Si", 0.375, 0.1166, 0.0396], ["Si", 0.1195, 0.8728, 0.0384], ["Si", 0.3753, 0.63, 0.0369], ["Si", 0.6215, 0.375, 0.0414], ["Si", 0.8778, 0.1198, 0.042], ["Si", 0.6243, 0.8654, 0.0424], ["Si", 0.8755, 0.6145, 0.0425], ["Si", 0.0238, 0.2323, 0.0077], ["Si", 0.2244, 0.0192, 0.0001], ["Si", 0.007, 0.7242, 0.0016], ["Si", 0.233, 0.519, 0.9971], ["Si", 0.5323, 0.2164, 0.0055], ["Si", 0.7393, 0.0033, 0.0038], ["Si", 0.5166, 0.7302, 0.9934], ["Si", 0.7232, 0.5205, 0.0032], ["O", 0.0191, 0.1408, 0.802], ["O", 0.6364, 0.1129, 0.9997], ["O", 0.7072, 0.6783, 0.6777], ["O", 0.7603, 0.989, 0.5705], ["P", 0.7593, 0.6165, 0.6386], ["Mg", 0.9286, 0.129, 0.4838], ["O", 0.2046, 0.2784, 0.8019], ["O", 0.1221, 0.8176, 0.5005], ["O", 0.2336, 0.049, 0.8009], ["O", 0.7141, 0.4873, 0.6367], ["O", 0.9921, 0.1691, 0.7062], ["P", 0.2151, 0.1764, 0.489], ["O", 0.3307, 0.3929, 0.8527], ["Mg", 0.3792, 0.0504, 0.5515], ["O", 0.534, 0.5009, 0.9026], ["O", 0.6498, 0.4856, 0.4854], ["Mg", 0.885, 0.963, 0.9117], ["O", 0.5595, 0.8379, 0.6928], ["O", 0.9909, 0.3228, 0.896], ["Mg", 0.3591, 0.411, 0.9082], ["P", 0.4223, 0.5423, 0.7661], ["O", 0.1226, 0.6261, 0.9896], ["O", 0.3381, 0.2185, 0.9158], ["O", 0.6457, 0.6503, 0.0002], ["O", 0.5562, 0.2473, 0.8902], ["O", 0.9763, 0.0008, 0.4437], ["P", 0.5366, 0.6377, 0.9144], ["O", 0.1507, 0.818, 0.8258], ["Mg", 0.962, 0.065, 0.7549], ["Mg", 0.8273, 0.6313, 0.9348], ["P", 0.1451, 0.8381, 0.8722], ["Mg", 0.7608, 0.0496, 0.6289], ["O", 0.959, 0.7076, 0.805], ["O", 0.2028, 0.023, 0.4841], ["O", 0.5955, 0.3994, 0.8247], ["P", 0.653, 0.4775, 0.7941], ["O", 0.5159, 0.9345, 0.8389], ["O", 0.4652, 0.957, 0.7492], ["P", 0.858, 0.2048, 0.7049], ["O", 0.4247, 0.2167, 0.8127], ["P", 0.0656, 0.7861, 0.7888], ["Mg", 0.6292, 0.9139, 0.9301], ["O", 0.437, 0.0307, 0.6804], ["O", 0.181, 0.7186, 0.8922], ["O", 0.897, 0.4413, 0.5111], ["O", 0.2549, 0.9799, 0.9559], ["O", 0.5108, 0.2584, 0.9587], ["O", 0.1289, 0.1352, 0.9939], ["O", 0.4684, 0.7242, 0.8859], ["P", 0.9435, 0.4524, 0.8784], ["O", 0.6655, 0.6341, 0.4277], ["O", 0.7968, 0.1428, 0.7395], ["O", 0.3551, 0.365, 0.405], ["Mg", 0.9417, 0.8354, 0.4723], ["P", 0.4858, 0.0759, 0.6364], ["O", 0.4207, 0.8763, 0.5138], ["Mg", 0.6824, 0.3819, 0.9126], ["P", 0.7025, 0.1134, 0.5544], ["Mg", 0.7948, 0.7234, 0.7789], ["O", 0.6848, 0.0806, 0.8217], ["O", 0.9695, 0.5453, 0.9116], ["O", 0.4706, 0.5338, 0.443], ["Mg", 0.5408, 0.7377, 0.8295], ["Mg", 0.407, 0.0275, 0.7975], ["P", 0.1251, 0.9457, 0.5194], ["O", 0.7258, 0.1979, 0.5909], ["Mg", 0.763, 0.3446, 0.4922], ["O", 0.4275, 0.636, 0.7983], ["O", 0.0261, 0.4762, 0.8446], ["O", 0.7548, 0.4803, 0.9589], ["O", 0.8063, 0.8319, 0.4359], ["O", 0.6294, 0.1223, 0.4124], ["Mg", 0.1875, 0.0878, 0.9104], ["P", 0.7051, 0.819, 0.6932], ["O", 0.1348, 0.1348, 0.4037], ["O", 0.845, 0.5767, 0.7405], ["O", 0.0244, 0.8966, 0.7668], ["O", 0.7752, 0.1701, 0.5199], ["O", 0.7948, 0.1922, 0.6651], ["O", 0.0193, 0.8852, 0.8834], ["P", 0.8684, 0.4424, 0.7457], ["O", 0.7483, 0.7061, 0.6062], ["Mg", 0.6513, 0.851, 0.5853], ["Mg", 0.3358, 0.9081, 0.4643], ["O", 0.8088, 0.2474, 0.446], ["O", 0.7049, 0.8388, 0.8176], ["P", 0.9712, 0.5307, 0.4867], ["O", 0.2814, 0.2183, 0.4513], ["Mg", 0.0509, 0.5438, 0.7939], ["O", 0.5673, 0.0934, 0.5463], ["O", 0.9912, 0.4115, 0.7627], ["O", 0.9924, 0.9893, 0.52], ["P", 0.4614, 0.745, 0.5235], ["P", 0.4436, 0.9166, 0.7075], ["Mg", 0.1217, 0.61, 0.9306], ["O", 0.9901, 0.111, 0.9233], ["O", 0.9447, 0.7464, 0.9595], ["O", 0.3792, 0.0682, 0.6093], ["O", 0.555, 0.7012, 0.4876], ["O", 0.5001, 0.8508, 0.9649], ["O", 0.7637, 0.4006, 0.7778], ["O", 0.5594, 0.4925, 0.758], ["O", 0.9683, 0.2952, 0.967], ["O", 0.8398, 0.3577, 0.7101], ["O", 0.4674, 0.6343, 0.9545], ["P", 0.3332, 0.3248, 0.8149], ["P", 0.6598, 0.9547, 0.8387], ["O", 0.7162, 0.9498, 0.8812], ["O", 0.5372, 0.2015, 0.6461], ["P", 0.0361, 0.6473, 0.6349], ["O", 0.356, 0.4198, 0.7805], ["O", 0.9612, 0.4743, 0.4422], ["O", 0.7453, 0.8186, 0.7348], ["O", 0.1546, 0.1594, 0.8611], ["Mg", 0.2359, 0.6956, 0.7138], ["O", 0.1437, 0.6908, 0.7658], ["O", 0.1177, 0.6535, 0.6704], ["O", 0.2523, 0.4841, 0.9505], ["O", 0.3581, 0.6541, 0.5232], ["O", 0.0853, 0.2198, 0.4922], ["O", 0.9058, 0.6053, 0.651], ["O", 0.3614, 0.5761, 0.729], ["O", 0.2042, 0.9608, 0.5547], ["O", 0.9181, 0.6598, 0.485], ["O", 0.6839, 0.6058, 0.8079], ["O", 0.3011, 0.1887, 0.523], ["Mg", 0.5951, 0.2268, 0.8337], ["O", 0.7916, 0.234, 0.9236], ["O", 0.3327, 0.8363, 0.7027], ["O", 0.2481, 0.9302, 0.8816], ["O", 0.5874, 0.9818, 0.6263], ["O", 0.5391, 0.7461, 0.5599], ["O", 0.6665, 0.695, 0.9182], ["Mg", 0.6783, 0.305, 0.6331], ["Mg", 0.3724, 0.8866, 0.9228], ["P", 0.1474, 0.145, 0.8176], ["O", 0.806, 0.4454, 0.8738], ["P", 0.9281, 0.2361, 0.9271], ["O", 0.7758, 0.9015, 0.6665], ["O", 0.1207, 0.6227, 0.4114], ["O", 0.4605, 0.9654, 0.4341], ["O", 0.4932, 0.0455, 0.922], ["Mg", 0.2144, 0.6637, 0.4899], ["O", 0.2818, 0.7546, 0.4425], ["P", 0.4733, 0.183, 0.9201], ["O", 0.1058, 0.5313, 0.498], ["O", 0.7763, 0.9591, 0.9598], ["P", 0.5891, 0.585, 0.4626]]}, "structure_after_r2scan": {"lattice_angstrom": [[10.88, 0.0, 0.0], [0.0, 10.88, 0.0], [0.0, 0.0, 34.176]], "sites_fractional": [["Si", 0.0271, 0.0351, 0.3984], ["Si", 0.2524, 0.2435, 0.4002], ["Si", 0.0154, 0.5217, 0.3965], ["Si", 0.2318, 0.722, 0.3972], ["Si", 0.5198, 0.0264, 0.3962], ["Si", 0.7404, 0.2203, 0.4028], ["Si", 0.4566, 0.4701, 0.3961], ["Si", 0.7468, 0.7479, 0.4026], ["Si", 0.1214, 0.3722, 0.3586], ["Si", 0.3774, 0.1295, 0.3553], ["Si", 0.1267, 0.8774, 0.3606], ["Si", 0.3721, 0.6228, 0.3556], ["Si", 0.6287, 0.3736, 0.3637], ["Si", 0.8749, 0.1237, 0.3577], ["Si", 0.625, 0.8719, 0.3591], ["Si", 0.8703, 0.6294, 0.358], ["Si", 0.9974, 0.25, 0.3186], ["Si", 0.251, 0.9987, 0.319], ["Si", 0.0006, 0.7533, 0.3196], ["Si", 0.2457, 0.4963, 0.3181], ["Si", 0.5057, 0.2555, 0.3191], ["Si", 0.7499, 0.9967, 0.3191], ["Si", 0.5004, 0.7507, 0.3187], ["Si", 0.7474, 0.4983, 0.3202], ["Si", 0.125, 0.125, 0.2785], ["Si", 0.375, 0.375, 0.2785], ["Si", 0.125, 0.625, 0.2785], ["Si", 0.375, 0.875, 0.2785], ["Si", 0.625, 0.125, 0.2785], ["Si", 0.875, 0.375, 0.2785], ["Si", 0.625, 0.625, 0.2785], ["Si", 0.875, 0.875, 0.2785], ["Si", 0.0, 0.0, 0.2388], ["Si", 0.25, 0.25, 0.2388], ["Si", 0.0, 0.5, 0.2388], ["Si", 0.25, 0.75, 0.2388], ["Si", 0.5, 0.0, 0.2388], ["Si", 0.75, 0.25, 0.2388], ["Si", 0.5, 0.5, 0.2388], ["Si", 0.75, 0.75, 0.2388], ["Si", 0.125, 0.375, 0.199], ["Si", 0.375, 0.125, 0.199], ["Si", 0.125, 0.875, 0.199], ["Si", 0.375, 0.625, 0.199], ["Si", 0.625, 0.375, 0.199], ["Si", 0.875, 0.125, 0.199], ["Si", 0.625, 0.875, 0.199], ["Si", 0.875, 0.625, 0.199], ["Si", 0.0, 0.25, 0.1592], ["Si", 0.25, 0.0, 0.1592], ["Si", 0.0, 0.75, 0.1592], ["Si", 0.25, 0.5, 0.1592], ["Si", 0.5, 0.25, 0.1592], ["Si", 0.75, 0.0, 0.1592], ["Si", 0.5, 0.75, 0.1592], ["Si", 0.75, 0.5, 0.1592], ["Si", 0.125, 0.125, 0.1194], ["Si", 0.375, 0.375, 0.1194], ["Si", 0.125, 0.625, 0.1194], ["Si", 0.375, 0.875, 0.1194], ["Si", 0.625, 0.125, 0.1194], ["Si", 0.875, 0.375, 0.1194], ["Si", 0.625, 0.625, 0.1194], ["Si", 0.875, 0.875, 0.1194], ["Si", 0.0008, 0.9968, 0.0805], ["Si", 0.2547, 0.2494, 0.0784], ["Si", 0.0048, 0.4962, 0.08], ["Si", 0.2505, 0.7495, 0.0772], ["Si", 0.5013, 0.9964, 0.0802], ["Si", 0.7495, 0.2531, 0.0804], ["Si", 0.4918, 0.5038, 0.0781], ["Si", 0.7532, 0.7476, 0.0805], ["Si", 0.1342, 0.3813, 0.0385], ["Si", 0.3729, 0.1135, 0.0386], ["Si", 0.1178, 0.8727, 0.0377], ["Si", 0.3787, 0.6343, 0.0337], ["Si", 0.6177, 0.3727, 0.0405], ["Si", 0.8779, 0.1265, 0.043], ["Si", 0.6232, 0.8669, 0.0421], ["Si", 0.8748, 0.6146, 0.0414], ["Si", 0.0247, 0.2305, 0.0064], ["Si", 0.2232, 0.0159, 0.9979], ["Si", 0.0047, 0.7261, 1.0], ["Si", 0.2303, 0.5254, 0.9945], ["Si", 0.529, 0.2119, 0.004], ["Si", 0.7397, 0.009, 0.0073], ["Si", 0.5294, 0.7384, 0.9914], ["Si", 0.7224, 0.5177, 0.0029], ["O", 0.0147, 0.1439, 0.7975], ["O", 0.6304, 0.1068, 0.9909], ["O", 0.6963, 0.7009, 0.6766], ["O", 0.7575, 0.0072, 0.5707], ["P", 0.7547, 0.6371, 0.6392], ["Mg", 0.9229, 0.1304, 0.4823], ["O", 0.1962, 0.2828, 0.8007], ["O", 0.1397, 0.8245, 0.4978], ["O", 0.2302, 0.0565, 0.7917], ["O", 0.7093, 0.5083, 0.636], ["O", 0.9824, 0.1803, 0.7037], ["P", 0.2092, 0.1847, 0.487], ["O", 0.3182, 0.4063, 0.8498], ["Mg", 0.3782, 0.0698, 0.5504], ["O", 0.5183, 0.4898, 0.9039], ["O", 0.6545, 0.4925, 0.483], ["Mg", 0.92, 0.922, 0.9299], ["O", 0.5567, 0.8638, 0.6912], ["O", 0.9799, 0.3088, 0.8948], ["Mg", 0.347, 0.4166, 0.9057], ["P", 0.4179, 0.5442, 0.765], ["O", 0.119, 0.6318, 0.9852], ["O", 0.3219, 0.2277, 0.9128], ["O", 0.66, 0.6539, 0.9943], ["O", 0.5448, 0.2501, 0.8904], ["O", 0.9763, 0.0057, 0.4413], ["P", 0.5332, 0.6283, 0.9132], ["O", 0.131, 0.8447, 0.8231], ["Mg", 0.9483, 0.0703, 0.7517], ["Mg", 0.8176, 0.625, 0.9365], ["P", 0.144, 0.8301, 0.8697], ["Mg", 0.753, 0.0703, 0.6291], ["O", 0.95, 0.7148, 0.8032], ["O", 0.2014, 0.0323, 0.4818], ["O", 0.5904, 0.402, 0.8223], ["P", 0.6486, 0.4833, 0.793], ["O", 0.4943, 0.9275, 0.8372], ["O", 0.4665, 0.9855, 0.7473], ["P", 0.8507, 0.2233, 0.7034], ["O", 0.4162, 0.2233, 0.8131], ["P", 0.0545, 0.7957, 0.7869], ["Mg", 0.6307, 0.9762, 0.9363], ["O", 0.4249, 0.046, 0.6777], ["O", 0.1629, 0.6958, 0.8799], ["O", 0.9044, 0.446, 0.5075], ["O", 0.2508, 0.9706, 0.9536], ["O", 0.4929, 0.2622, 0.9587], ["O", 0.1267, 0.1312, 0.9909], ["O", 0.4592, 0.7121, 0.8854], ["P", 0.9289, 0.439, 0.8788], ["O", 0.6625, 0.6365, 0.4241], ["O", 0.7857, 0.1589, 0.7367], ["O", 0.3549, 0.3653, 0.4007], ["Mg", 0.9478, 0.8402, 0.4703], ["P", 0.4784, 0.0942, 0.6356], ["O", 0.4212, 0.8804, 0.5107], ["Mg", 0.6727, 0.3747, 0.9152], ["P", 0.6986, 0.1286, 0.5535], ["Mg", 0.7825, 0.7369, 0.7791], ["O", 0.6575, 0.0796, 0.8209], ["O", 0.9572, 0.5344, 0.9114], ["O", 0.4721, 0.5324, 0.4411], ["Mg", 0.5328, 0.7343, 0.8314], ["Mg", 0.4042, 0.0353, 0.7979], ["P", 0.1285, 0.9512, 0.5172], ["O", 0.7161, 0.2189, 0.5884], ["Mg", 0.7664, 0.3512, 0.4905], ["O", 0.4215, 0.6363, 0.7975], ["O", 0.0067, 0.4653, 0.8439], ["O", 0.7525, 0.4677, 0.9593], ["O", 0.8134, 0.8293, 0.4334], ["O", 0.6275, 0.1227, 0.409], ["Mg", 0.1773, 0.0723, 0.9071], ["P", 0.7, 0.8406, 0.6929], ["O", 0.1361, 0.1371, 0.3991], ["O", 0.8248, 0.5939, 0.737], ["O", 0.0109, 0.8981, 0.7613], ["O", 0.7742, 0.1796, 0.5184], ["O", 0.7879, 0.2146, 0.6632], ["O", 0.0299, 0.8851, 0.8876], ["P", 0.8621, 0.4641, 0.744], ["O", 0.7478, 0.7248, 0.606], ["Mg", 0.6493, 0.8675, 0.5856], ["Mg", 0.3274, 0.9064, 0.4629], ["O", 0.8057, 0.2495, 0.4439], ["O", 0.691, 0.8435, 0.8182], ["P", 0.9804, 0.532, 0.4828], ["O", 0.2725, 0.2284, 0.4489], ["Mg", 0.0504, 0.5533, 0.7984], ["O", 0.5651, 0.1053, 0.5433], ["O", 0.9889, 0.444, 0.7594], ["O", 0.9921, 0.9826, 0.5163], ["P", 0.4661, 0.7519, 0.5215], ["P", 0.4396, 0.9378, 0.7073], ["Mg", 0.1133, 0.6063, 0.9261], ["O", 0.9858, 0.0991, 0.9232], ["O", 0.9436, 0.7529, 0.9564], ["O", 0.3745, 0.089, 0.6072], ["O", 0.5543, 0.7064, 0.4838], ["O", 0.518, 0.8553, 0.9605], ["O", 0.763, 0.4134, 0.7763], ["O", 0.5557, 0.4974, 0.7563], ["O", 0.9615, 0.2861, 0.9657], ["O", 0.8384, 0.3749, 0.7087], ["O", 0.4718, 0.6386, 0.9544], ["P", 0.3246, 0.3305, 0.8136], ["P", 0.6373, 0.9551, 0.8402], ["O", 0.6833, 0.9526, 0.8825], ["O", 0.5309, 0.2193, 0.6449], ["P", 0.0176, 0.7102, 0.6445], ["O", 0.3513, 0.4199, 0.7775], ["O", 0.9581, 0.4798, 0.4383], ["O", 0.7428, 0.8388, 0.7341], ["O", 0.1546, 0.1403, 0.8564], ["Mg", 0.2375, 0.7098, 0.7172], ["O", 0.1408, 0.7008, 0.767], ["O", 0.1058, 0.6845, 0.6768], ["O", 0.246, 0.4897, 0.9476], ["O", 0.3653, 0.6578, 0.5226], ["O", 0.078, 0.2241, 0.49], ["O", 0.8998, 0.6271, 0.6529], ["O", 0.3593, 0.5825, 0.7277], ["O", 0.2037, 0.9753, 0.5527], ["O", 0.9369, 0.6647, 0.4827], ["O", 0.6766, 0.6117, 0.8069], ["O", 0.2965, 0.2022, 0.5202], ["Mg", 0.5879, 0.2326, 0.835], ["O", 0.7827, 0.2198, 0.9233], ["O", 0.3326, 0.8519, 0.7041], ["O", 0.2556, 0.9089, 0.8799], ["O", 0.5803, 0.0009, 0.6247], ["O", 0.5494, 0.7577, 0.5563], ["O", 0.6673, 0.6663, 0.9104], ["Mg", 0.672, 0.3259, 0.6322], ["Mg", 0.3848, 0.8828, 0.9209], ["P", 0.1437, 0.1434, 0.8127], ["O", 0.7922, 0.4277, 0.8737], ["P", 0.9194, 0.2218, 0.9269], ["O", 0.772, 0.9202, 0.6653], ["O", 0.1216, 0.623, 0.4054], ["O", 0.4437, 0.9747, 0.431], ["O", 0.4722, 0.0544, 0.921], ["Mg", 0.2223, 0.6626, 0.4891], ["O", 0.285, 0.7494, 0.4401], ["P", 0.4549, 0.1916, 0.9195], ["O", 0.1176, 0.5241, 0.4902], ["O", 0.7863, 0.9579, 0.965], ["P", 0.5897, 0.5889, 0.4602]]}, "definitions": "The barrier for holes is the channel's valence edge less the insulator's, and that for electrons is the insulator's conduction edge less the channel's. By our own rule, the glass's valence edge passes over one filled level for every 20 anions, which in oxides usually puts it 0.2 to 0.7 eV under the highest, and with nitrogen can put it further. Its conduction edge passes over up to as many empty levels that are spread over fewer than ten atoms.", "notes_on_the_results": {"why_null": "Most of this design's stacks have no gap, so charge can cross their interfaces and pin the line-up. The mean barriers are left null, as are those of each stack with no gap."}, "run_times": ["r²SCAN and HSE06 on the channel's crystal in our DFT code (8 atoms): 26 s on 16 vCPUs (Intel Xeon).", "melt, quench and vibrations of the glass with PET-MAD, 6 runs (121 atoms): 3,923 to 8,839 s each on 4 vCPUs (AMD EPYC).", "r²SCAN relaxation of the glass in our DFT code, 6 runs (121 atoms): 111 to 966 s each on 16 vCPUs (AMD EPYC, Intel Xeon).", "levels of the glass in our DFT code, once with HSE06 and twice with dielectric-dependent PBE0, 6 runs (121 atoms): 343 to 695 s each on 16 vCPUs (AMD EPYC, Intel Xeon).", "melt and quench of the insulator on the channel with PET-MAD, 10 runs (236 atoms): 563 to 3,127 s each on 16 vCPUs (AMD EPYC, Intel Xeon).", "r²SCAN relaxation of the stack in our DFT code, 10 runs (236 atoms): 130 to 416 s each on 16 vCPUs (AMD EPYC, Intel Xeon)."]}